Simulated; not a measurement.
{"formula": "CaMnO2", "space_group": "Pmmn", "property": "electric field gradients and quadrupole couplings", "method": {"name": "r²SCAN+U (U = 1.7 eV on Mn)", "program": "dft", "known_error": "In our tests on 74 crystals, none a known magnet or with a U, 83 quadrupole couplings lay typically 10% from the measured ones, but small ones can be far off, and in four salts with nearly degenerate d orbitals Fe's Mössbauer splittings were mostly 1.6 to 3 times too large."}, "notes": ["The gradients are for atoms at rest. Vzz is the tensor's principal value of largest size. A coupling is the size of eQVzz/h, for the isotope's tabulated quadrupole moment Q (Stone, IAEA, INDC(NDS)-0833, 2021). A site's number counts its element's sites in the structure's order.", "The gradients are those of the magnetic state, whose order, uneven filling of the orbitals or slight distortion can give a site a gradient or an asymmetry that the structure's symmetry forbids. Where it makes a site's atoms differ, the largest is given. An NQR line leaves out the hyperfine field of that order, which would split it.", "The remaining notes are on the crystal's structure and ground state.", "In our tests on oxides of divalent Mn or Ni, the gap in r²SCAN with a U was mostly too narrow, by up to 1.8 eV.", "r²SCAN+U can choose the wrong magnetic order, or give one to a crystal that really has none."], "structure": {"origin_choice": 2, "cell": {"a": 3.247, "b": 4.674, "c": 6.484}, "sites": [["Ca", "2a", 0.25, 0.25, 0.1342], ["Mn", "2a", 0.25, 0.25, 0.6211], ["O", "2b", 0.25, 0.75, 0.1346], ["O", "2b", 0.25, 0.75, 0.6089]], "relaxed_in": "r²SCAN+U (U = 1.7 eV on Mn)", "starting_structure": "a calculated one from the Materials Project"}, "values": {"sites": {"Ca": {"Vzz_1e21_V_per_m2": 1.18, "asymmetry": 0.47, "isotope": "43Ca", "quadrupole_coupling_size_MHz": 1.16, "highest_NQR_line_MHz": 0.243}, "Mn": {"Vzz_1e21_V_per_m2": 3.07, "asymmetry": 0.48, "Vzz_axis": "along b (towards a neighbouring O)", "isotope": "55Mn", "quadrupole_coupling_size_MHz": 24.5, "highest_NQR_line_MHz": 7.05}, "O1": {"Vzz_1e21_V_per_m2": -2.47, "asymmetry": 0.33, "isotope": "17O", "quadrupole_coupling_size_MHz": 1.53, "highest_NQR_line_MHz": 0.449}, "O2": {"Vzz_1e21_V_per_m2": 2.15, "asymmetry": 0.26, "isotope": "17O", "quadrupole_coupling_size_MHz": 1.33, "highest_NQR_line_MHz": 0.394}}}, "ground_state": {"method": "r²SCAN+U", "program": "dft", "energy_above_hull_meV_per_atom": 19, "magnetic_order": "antiferromagnetic"}, "notes_on_the_results": {"notes": ["By Löwdin's projections, Mn's d orbitals hold 5.24 electrons, and dxy + dx²−y² − (dxz + dyz)/2 − dz² is +0.01, with z along the axis of Vzz. These counts move charge from anions to cations, so they compare only between sites with like neighbours, and to about 0.03 electron. A positive imbalance makes Vzz more positive, but uneven p orbitals, which aren't counted, often outweigh it."]}, "run_times": {"this_property": ["r²SCAN+U single point with electric field gradients (16 atoms, 192 k-points, spin-polarised): 22 s on 16 vCPUs (AMD EPYC).", "r²SCAN+U single point (16 atoms, 192 k-points, spin-polarised): 29 s on 16 vCPUs (AMD EPYC).", "Together these used 14 vCPU-minutes."]}}